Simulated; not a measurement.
{"formula": "Rb2CdBr4", "space_group": "P2_1/m", "property": "relaxed structure and formation energy", "method": {"name": "r²SCAN+rVV10", "program": "dft"}, "notes": ["A learned potential took the relaxation's first steps, and DFT finished it. No distortion of lower symmetry was looked for, except any that an order of spins or orbitals brings, so the crystal may be unstable against one.", "The hull is built from a list of measured and predicted phases of these elements, in the same method. Most of those were relaxed by a learned potential and then loosely by DFT, which in a few left the potential's cell as it was.", "A label such as Rb1 counts that element's sites, in the structure's order.", "The formation energy is relative to bcc Rb, hcp Cd and solid Br₂.", "The gap of a halide in r²SCAN+rVV10 is typically 25 to 35% too narrow, by our tests."], "values": {"formation_energy_eV_per_atom": -1.581, "energy_above_hull_meV_per_atom": 37, "cohesive_energy_eV_per_atom": 2.85, "band_gap_eV": 3.69, "gap_is_direct": true, "least_direct_gap_eV": 3.69, "density_g_per_cm3": 3.91, "volume_Å3_per_atom": 36.54, "magnetic_order": "none", "dimensions_of_bonding": 3, "is_polar": false, "nearest_neighbours_Å": {"Cd–Br": 2.58, "Rb–Br": 3.4}, "neighbours": {"Rb1": "8 Br (6 at 3.41 to 3.50 and 2 at 4.02 Å) and 2 Cd at 4.02 and 4.03 Å [1 more Br at 4.45 Å]", "Rb2": "8 Br at 3.40 to 3.93 Å", "Cd": "4 Br (1 at 2.58 and 3 at 2.60 Å) [CdBr₄ tetrahedron, angles 98 to 116°]", "Br1": "1 Cd at 2.58 Å and 4 Rb (1 at 3.40, 1 at 3.41 and 2 at 3.93 Å)", "Br2": "1 Cd at 2.60 Å and 4 Rb (1 at 3.43, 1 at 3.48 and 2 at 4.02 Å)", "Br3": "1 Cd at 2.60 Å and 4 Rb (1 at 3.45, 2 at 3.50 and 1 at 3.52 Å)"}, "lowest_mixture_of_other_formulas": [{"formula": "Rb4CdBr6", "space_group": "R-3c", "share_of_atoms": 0.524, "formation_energy_eV_per_atom": -1.758, "structure_is_from": "the Materials Project"}, {"formula": "RbCdBr3", "space_group": "Pnma", "share_of_atoms": 0.476, "formation_energy_eV_per_atom": -1.463, "structure_is_from": "the Materials Project"}], "energy_above_that_mixture_meV_per_atom": 37}, "structure": {"cell": {"a": 7.568, "b": 7.536, "c": 9.487, "beta": 109.01}, "sites": [["Rb", "2e", 0.2139, 0.25, 0.052], ["Rb", "2e", 0.2678, 0.25, 0.5697], ["Cd", "2e", 0.7766, 0.25, 0.2036], ["Br", "2e", 0.5781, 0.25, 0.3791], ["Br", "2e", 0.5926, 0.25, 0.9197], ["Br", "4f", -0.0144, 0.0115, 0.7341]], "relaxed_in": "r²SCAN+rVV10", "before_relaxation": {"source": "a calculated one from the Open Quantum Materials Database", "space_group": "P2_1/m", "cell": {"a": 7.98, "b": 7.803, "c": 9.638, "beta": 108.23}, "sites": [["Rb", "2e", 0.2187, 0.25, 0.056], ["Rb", "2e", 0.2627, 0.25, 0.5643], ["Cd", "2e", 0.7658, 0.25, 0.1971], ["Br", "2e", 0.5746, 0.25, 0.3737], ["Br", "2e", 0.5807, 0.25, 0.9201], ["Br", "4f", 0.0057, 0.0055, 0.7419]]}}, "notes_on_the_results": {"notes": ["Another structure of this formula, one built by analogy with a form of Rb₂CdCl₄, in space group I4/mmm, lies 6 meV per atom below the crystal. That structure has a formation energy of −1.587 eV per atom and 35.8 Å³ per atom, and is listed with 7 atoms in its primitive cell. On its own mesh of k-points, that structure's gap is 3.1 eV in r²SCAN+rVV10.", "No moments survive from a start with parallel spins.", "The band gap is direct, at Γ."], "on_the_method": {"known_error": "On compounds with a large volume per atom in our tests, it missed measured formation enthalpies by 0.06 eV per atom and volumes by 1.7% on average. Its competing phases and elements may have used any of our builds. Put on one zero, their energies agreed within 0.13 meV per atom in nine of ten, but about one magnetic run in fifty ended in another state."}}, "run_times": {"relaxation_and_ground_state": ["The learned potential PET-MAD, first guess at the structure, which DFT may not use (14 atoms): 17 s on 4 vCPUs (AMD EPYC).", "r²SCAN+rVV10 single point (14 atoms, 3×3×3 k-mesh, spin-polarised): 11 s on 16 vCPUs (Intel Xeon).", "r²SCAN+rVV10 relaxation, 2 runs (14 atoms): 12 s (72 k-points, 2 steps) and 14 s (3×3×3 k-mesh, 7 steps) on 16 vCPUs (Intel Xeon).", "r²SCAN+rVV10 single point with band energies (14 atoms, 3×3×3 k-mesh, bands at 55 k-points): 10 s on 16 vCPUs (Intel Xeon).", "r²SCAN+rVV10 single point with band energies (14 atoms, 3×3×3 k-mesh, bands at 5 k-points): 17 s on 4 vCPUs (Intel Xeon).", "Together these used 15 vCPU-minutes."]}}